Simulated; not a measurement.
{"material": "amorphous Nb₆₅Ti₃₅ oxide", "family": "optical oxide films and glasses", "design": {"base": "Nb", "second": "Ti", "second_percent": 35, "third": null, "third_percent": 0, "fourth": null, "fourth_percent": 0}, "nominal_atomic_percent": {"Nb": 19.55, "O": 69.92, "Ti": 10.53}, "method": "One cell of this glass, which learned potentials quenched from the melt and DFT then relaxed. One cell's values scatter about the glass's. Springs kept the hot anions from pairing. So fast a quench leaves more disorder than a real glass has, and the composition may really crystallise or unmix. VASP then calculated the cells in r²SCAN+rVV10 at one k-point, without spin. A cell counts as relaxed if no force is over 0.15 eV/Å. A learned potential proposes how the ions follow a strain or a field, and directions in which it slides are pinned. That can leave one cell's modulus a fifth too high. The moduli are Voigt's averages, an upper bound. Neighbours are counted within 1.32 times the cation's usual distance to its three nearest anions, and their means are over the cations. The mean bond length averages each kind of bond's median. The formation energy is from the elements' crystals and molecules, whose runs had their own cutoff and k-meshes, with no correction. The electrons' responses are plain r²SCAN's. The spectrum is of independent electrons on a finer mesh, with the empty bands raised by HSE06's shift. Tauc's line is fitted where α is 30,000 to 200,000 per cm, and no gap is given where it ends well below the cells' lowest transitions. The index is at 633 nm, from ε∞ in a finite field, with that spectrum's dispersion.", "check_against_measurements": {"summary": "Against measurements on dense films and bulk glasses of oxides and oxynitrides, this method's mean error, and its root-mean-square error in a change, were: density 1% low and 5% (45 cases); Young's modulus 18% low and 21% (29 cases); index 1% high and 3% (34 cases); dielectric constant κ 3% low and 37% (76 cases); Tauc gap 13% low and 23% (31 cases, and 1 with no value). Over amorphous materials of all sorts, they were 1% high and 2% for 50 bond lengths, and 1% high and 13% for 53 coordination numbers. No formation energy or thermal conductivity was compared.", "properties": {"density": {"bar": "met", "least_change_taken_as_resolved": "12%"}, "Young's modulus": {"bar": "missed, with an error in a change of 21% (23% among films), against a bar of 11% and 64% for predicting no change", "least_change_taken_as_resolved": "26%"}, "refractive index": {"bar": "missed, with an error in a change of 4.1% among films, against a bar of 3.5% and 19% for predicting no change", "least_change_taken_as_resolved": "7%"}, "dielectric constant κ": {"bar": "missed, with an error in a change of 37% (45% among films), against a bar of 15% and 90% for predicting no change", "least_change_taken_as_resolved": "57%"}, "Tauc gap": {"bar": "missed, with an error in a change of 23%, against a bar of 9% and 39% for predicting no change", "least_change_taken_as_resolved": "26%"}, "mean bond length": {"bar": "missed, with an error in a change of 2.7% among films, against a bar of 2% and 22% for predicting no change", "least_change_taken_as_resolved": "4%"}, "mean coordination number": {"bar": "missed, with an error in a change of 13% (15% among films), against a bar of 10% and 69% for predicting no change", "least_change_taken_as_resolved": "17%"}}}, "atoms_in_the_cell": {"Nb": 20, "O": 72, "Ti": 11}, "density_g_per_cm3": 4.23, "youngs_modulus_gpa": 90.424, "mean_coordination": 5.645, "mean_bond_length_angstrom": 1.947, "formation_energy_ev_per_atom": -2.989, "bulk_modulus_gpa": 69.25, "shear_modulus_gpa": 35.257, "failures": [], "structure_from_the_learned_potential": {"cubic_cell_side_angstrom": 11.162, "positions_angstrom": {"Nb": [[9.517, 0.961, 0.444], [5.828, 10.493, 9.575], [2.206, 7.909, 5.216], [8.551, 9.158, 0.964], [2.741, 6.96, 2.125], [5.393, 8.531, 0.955], [8.501, 0.002, 5.531], [3.93, 3.553, 2.52], [10.268, 6.543, 0.76], [7.606, 5.918, 10.384], [8.573, 5.164, 5.111], [6.635, 6.053, 2.309], [5.616, 1.173, 4.688], [8.963, 10.893, 8.684], [0.544, 3.102, 1.346], [1.213, 0.917, 8.437], [3.212, 10.673, 2.991], [3.126, 1.343, 11.012], [10.048, 8.429, 5.869], [2.319, 3.97, 9.069]], "O": [[4.968, 10.093, 7.918], [2.975, 4.065, 7.229], [8.426, 2.082, 1.522], [2.58, 0.286, 1.463], [2.037, 2.913, 2.458], [4.767, 9.88, 2.064], [4.256, 0.014, 10.583], [8.86, 3.475, 8.423], [9.109, 9.603, 4.602], [4.646, 6.932, 8.211], [4.279, 10.714, 4.875], [6.543, 10.856, 5.794], [10.865, 11.06, 8.262], [7.341, 6.253, 3.991], [6.734, 9.888, 0.166], [0.111, 7.294, 10.502], [0.593, 2.747, 8.597], [8.608, 1.301, 9.83], [1.184, 4.218, 4.946], [3.098, 2.18, 9.144], [8.391, 0.929, 7.275], [1.918, 0.241, 4.162], [10.285, 2.827, 10.879], [8.986, 10.778, 1.815], [2.39, 11.027, 7.34], [6.292, 8.063, 6.249], [3.245, 5.362, 9.847], [2.791, 6.422, 4.134], [0.007, 1.204, 1.276], [1.476, 0.481, 10.19], [7.45, 0.948, 3.947], [7.491, 9.779, 8.87], [8.67, 7.619, 10.827], [10.582, 7.77, 7.624], [4.507, 1.452, 3.205], [8.295, 5.742, 1.37], [7.108, 4.007, 10.361], [0.675, 5.145, 8.865], [10.631, 2.861, 3.243], [2.204, 7.884, 8.935], [4.171, 2.544, 0.834], [10.958, 4.836, 1.374], [4.147, 1.763, 6.094], [7.524, 5.305, 6.522], [4.907, 5.353, 6.139], [4.989, 7.166, 2.438], [7.15, 8.23, 1.925], [7.134, 6.423, 8.713], [5.915, 3.408, 7.976], [1.789, 6.547, 6.413], [9.564, 5.36, 10.28], [6.103, 6.557, 0.22], [3.162, 5.144, 1.824], [0.587, 8.942, 5.331], [9.708, 6.747, 5.138], [9.09, 9.779, 6.94], [3.741, 3.865, 4.416], [6.188, 2.828, 5.318], [2.602, 8.817, 3.268], [8.145, 3.777, 3.789], [1.141, 1.795, 6.194], [9.842, 8.059, 1.848], [6.229, 1.112, 9.332], [1.746, 3.242, 11.01], [4.97, 8.657, 10.162], [3.435, 7.727, 0.538], [3.605, 8.606, 6.063], [5.681, 4.422, 2.37], [9.502, 10.319, 10.603], [9.914, 3.924, 5.788], [0.995, 6.961, 1.758], [9.732, 1.291, 4.898]], "Ti": [[5.237, 9.536, 6.27], [8.795, 2.228, 3.293], [2.606, 0.764, 5.793], [4.941, 3.534, 6.515], [11.126, 2.828, 5.061], [2.635, 4.98, 5.502], [10.285, 3.849, 9.383], [0.607, 7.04, 8.794], [6.024, 6.493, 7.128], [3.71, 7.26, 9.679], [7.264, 2.758, 9.098]]}}, "structure_relaxed_by_dft": {"cubic_cell_side_angstrom": 11.156, "positions_angstrom": {"Nb": [[9.545, 0.964, 0.43], [5.821, 10.483, 9.553], [2.197, 7.905, 5.227], [8.538, 9.148, 0.953], [2.754, 6.953, 2.137], [5.392, 8.518, 0.943], [8.497, 0.005, 5.54], [3.946, 3.537, 2.538], [10.273, 6.547, 0.744], [7.597, 5.914, 10.364], [8.54, 5.12, 5.124], [6.635, 6.051, 2.307], [5.627, 1.18, 4.669], [8.968, 10.885, 8.685], [0.541, 3.115, 1.373], [1.24, 0.93, 8.453], [3.2, 10.644, 3.0], [3.116, 1.356, 11.023], [10.011, 8.406, 5.864], [2.286, 3.977, 9.095]], "O": [[4.974, 10.122, 7.886], [2.962, 4.04, 7.246], [8.437, 2.077, 1.501], [2.582, 0.279, 1.477], [2.053, 2.903, 2.447], [4.743, 9.861, 2.042], [4.28, 0.055, 10.578], [8.859, 3.474, 8.399], [9.058, 9.563, 4.608], [4.632, 6.959, 8.202], [4.311, 10.701, 4.828], [6.542, 10.86, 5.773], [10.864, 11.087, 8.268], [7.335, 6.228, 3.994], [6.737, 9.875, 0.168], [0.117, 7.279, 10.469], [0.585, 2.758, 8.586], [8.643, 1.318, 9.819], [1.182, 4.206, 4.973], [3.072, 2.159, 9.137], [8.374, 0.937, 7.263], [1.919, 0.209, 4.192], [10.312, 2.829, 10.886], [8.982, 10.771, 1.8], [2.396, 11.008, 7.347], [6.294, 8.053, 6.239], [3.196, 5.416, 9.827], [2.765, 6.406, 4.155], [0.021, 1.213, 1.308], [1.454, 0.487, 10.218], [7.458, 0.972, 3.943], [7.491, 9.765, 8.867], [8.669, 7.634, 10.803], [10.579, 7.764, 7.625], [4.502, 1.464, 3.197], [8.282, 5.744, 1.348], [7.09, 4.008, 10.342], [0.656, 5.145, 8.832], [10.654, 2.873, 3.253], [2.195, 7.965, 8.906], [4.181, 2.547, 0.837], [10.922, 4.839, 1.394], [4.193, 1.73, 6.109], [7.458, 5.245, 6.512], [4.843, 5.356, 6.138], [4.977, 7.147, 2.441], [7.138, 8.201, 1.921], [7.126, 6.421, 8.689], [5.913, 3.411, 7.958], [1.804, 6.541, 6.45], [9.554, 5.358, 10.274], [6.09, 6.56, 0.199], [3.17, 5.141, 1.855], [0.561, 8.902, 5.311], [9.679, 6.702, 5.179], [9.123, 9.796, 6.944], [3.732, 3.841, 4.432], [6.183, 2.859, 5.273], [2.602, 8.784, 3.289], [8.152, 3.761, 3.761], [1.175, 1.798, 6.221], [9.834, 8.046, 1.851], [6.263, 1.108, 9.315], [1.761, 3.271, 11.001], [4.958, 8.685, 10.142], [3.448, 7.709, 0.524], [3.577, 8.65, 6.076], [5.68, 4.409, 2.373], [9.513, 10.322, 10.592], [9.889, 3.891, 5.809], [1.011, 6.95, 1.724], [9.75, 1.267, 4.888]], "Ti": [[5.237, 9.526, 6.245], [8.814, 2.215, 3.272], [2.621, 0.757, 5.811], [4.939, 3.525, 6.49], [11.132, 2.827, 5.078], [2.639, 4.978, 5.55], [10.271, 3.85, 9.374], [0.633, 7.044, 8.757], [5.995, 6.485, 7.125], [3.673, 7.3, 9.666], [7.257, 2.757, 9.076]]}}, "run_times": ["melt and quench on the learned potential PET-MAD-S 1.6 (with VASP's single points, to correct its pressure), 5 runs (100 to 103 atoms): 4,369 to 9,290 s each on 4 vCPUs (AMD EPYC, Intel Xeon).", "r²SCAN+rVV10 relaxation in VASP, 6 runs (100 to 103 atoms): 605 to 2,819 s each on 16 vCPUs (AMD EPYC, Intel Xeon).", "r²SCAN response to a field in VASP, 4 runs (100 to 103 atoms): 2,321 to 4,018 s each on 16 vCPUs (AMD EPYC, Intel Xeon).", "r²SCAN response to a field in VASP (again, by damped steps, as the Born charges had missed their sum rule), 2 runs (103 atoms): 5,253 to 7,002 s each on 16 vCPUs (AMD EPYC).", "r²SCAN+rVV10 force constants in VASP, 4 runs (100 to 103 atoms): 694 to 1,014 s each on 16 vCPUs (AMD EPYC, Intel Xeon).", "r²SCAN+rVV10 elastic constants in VASP, 6 runs (100 to 103 atoms): 1,095 to 3,212 s each on 16 vCPUs (AMD EPYC, Intel Xeon).", "HSE06 levels in VASP, 4 runs (100 to 103 atoms): 288 to 528 s each on 16 vCPUs (AMD EPYC, Intel Xeon).", "r²SCAN optical spectrum in VASP, 4 runs (100 to 103 atoms): 753 to 1,361 s each on 16 vCPUs (AMD EPYC, Intel Xeon).", "melt and quench on the learned potential PET-MAD-S 1.6 (103 atoms): 4,792 s on 4 vCPUs (Intel Xeon).", "r²SCAN response to a field in VASP (again, by damped steps, as the Born charges had missed their sum rule), with no result: 7,841 s on 16 vCPUs (AMD EPYC)."]}